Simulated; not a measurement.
{"formula": "ZrRu4Zn2Ge", "space_group": "P4/mmm", "property": "orbital make-up of the electronic states", "method": {"name": "r²SCAN, with Löwdin's projections of the states", "program": "our DFT code", "known_error": "In our tests on 61 crystals, our DFT code and VASP agreed within 0.05 eV on a centre and 1 point on a share nine times in ten, but another choice of orbitals often changes a share by 10 to 60% of itself, and typically moves a centre by 0.1 eV, or by 0.3 for an early metal's d and 0.7 for a metal's p."}, "notes": ["Our DFT code projects the states on free atoms' orbitals, made orthogonal by Löwdin's method, and our own script averages over energy, so counts and shares are approximate.", "A shell's centre is the mean energy of the middle 80% of its filled states, over all its element's atoms, and its marks are the means around their 10% and 90% points. Its count includes its share of the bonds, so a formally empty shell has one too.", "In our tests against measurement (in arXiv:1505.05245 and arXiv:2007.11150), r²SCAN put the d states of Zn and Cd 1.6 to 3.2 eV too high.", "Energies are from the Fermi level, and states are counted down to −12 eV, or −17 for Zr 4d, Zn 3d, Ge 4s and Ge 4p. A shell may have gaps between its marks, so its centre is a mean and needn't be a level. Weight in a distant band can pull a mark far out, and the centre too.", "Densities of states are of both spins, and are converged to about 5%, except beside narrow peaks and in dips. Those at the Fermi level are averaged over about 0.1 eV, so beside a steep edge they take in its tail.", "The rest of the states lies in shells that aren't named, such as most elements' outer s, or in no orbital, as between the atoms. Most metals' empty p shells aren't projected on, so their neighbours' counts and shares take in part of that weight."], "caution": "The crystal's structure or ground state is in some doubt; see the notes after the results.", "structure": {"cell": {"a": 4.316, "c": 6.167}, "sites": [["Zr", "1a", 0, 0, 0], ["Ru", "4i", 0, 0.5, 0.2707], ["Zn", "1b", 0, 0, 0.5], ["Zn", "1c", 0.5, 0.5, 0], ["Ge", "1d", 0.5, 0.5, 0.5]], "relaxed_in": "r²SCAN", "starting_structure": "a calculated one from the Open Quantum Materials Database"}, "values": {"filled_shells": {"Zr 4d": {"electrons_per_atom": 3.0, "centre_eV": -2.5, "lower_mark_eV": -5.2, "upper_mark_eV": -0.8}, "Ru 4d": {"electrons_per_atom": 7.6, "centre_eV": -2.07, "lower_mark_eV": -4.7, "upper_mark_eV": -0.4}, "Zn 3d": {"electrons_per_atom": 9.9, "centre_eV": -6.95, "lower_mark_eV": -7.2, "upper_mark_eV": -6.3}, "Ge 4s": {"electrons_per_atom": 1.3, "centre_eV": -9.56, "lower_mark_eV": -10.5, "upper_mark_eV": -4.8}, "Ge 4p": {"electrons_per_atom": 2.9, "centre_eV": -4.1, "lower_mark_eV": -6.8, "upper_mark_eV": -1.2}}, "states_at_the_fermi_level_per_eV_per_atom": 0.71, "mean_states_per_eV_per_atom_in_ranges_from_the_fermi_level": {"−1.5 to 0 eV": 1.15, "−0.3 to 0 eV": 0.89, "0 to 0.3 eV": 0.67, "0 to 1.5 eV": 0.33}, "shares_at_the_fermi_level_percent": {"Ru 4d": 82, "Zr 4d": 4, "Ge 4p": 3, "Zn 3d": 1, "the rest": 10}, "states_at_the_fermi_level_per_eV_per_atom_of_its_element": {"Zr 4d": 0.21, "Ru 4d": 1.17, "Zn 3d": 0.04, "Ge 4s": 0.005, "Ge 4p": 0.15}}, "ground_state": {"method": "r²SCAN", "program": "our DFT code", "energy_above_hull_meV_per_atom": 98, "magnetic_order": "ferromagnetic", "kind_of_order_is_decided_in_this_method": false}, "notes_on_the_results": {"notes": ["Within 1.5 eV of the Fermi level the density of states, per eV and atom and averaged over about 0.1 eV, is highest (1.32) at −0.65 eV. Within 1.5 eV of the Fermi level it is lowest (0.16) at +1.20 eV.", "The remaining notes are on the crystal's structure and ground state.", "The magnetic order is undecided, since the lowest states are too close to rank with confidence. DFT often gives a metal weak moments that the real one lacks, so this one's may not be real."]}, "run_times": {"this_property": ["Our DFT code, r²SCAN single point with density of states (8 atoms, 384 k-points, 2,475-point k-mesh for the density of states, spin-polarised): 25 s on 16 vCPUs (AMD EPYC)."]}}